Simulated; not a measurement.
{"formula": "CuCd2InS4", "space_group": "I-42m", "property": "quasiparticle band gap", "method": {"name": "G₀W₀ from r²SCAN with the DFT code's correction for the incomplete basis, without phonons or spin–orbit coupling, but for the values that name the coupling", "program": "The DFT code, with the basis correction from", "known_error": "In our tests on 40 compounds of Cu, G₀W₀ from r²SCAN with the basis correction and the self-energy's diagonal alone missed 26 measured band gaps by 0.3 eV on average (by 14% in the median) and by 0.8 at worst, and was too wide in 6 and too narrow in 20. It lay from 0.19 eV below to 0.78 eV above the 14 measured optical gaps, which excitons can lower, and differed from them by 7% in the median. Spin–orbit coupling was included in those tests."}, "notes": ["For the gap with spin–orbit coupling, each band edge is moved as the coupling moves it in r²SCAN."], "values": {"band_gap_eV": 1.36, "gap_type": "direct", "valence_top_at": "Γ", "conduction_bottom_at": "Γ", "least_direct_gap_eV": 1.36, "numerical_error_eV": 0.25, "quasiparticle_weight_at_valence_top": 0.69, "quasiparticle_weight_at_conduction_bottom": 0.79, "gap_between_the_same_states_in_r²SCAN_eV": 0.6, "gap_between_the_same_states_with_bare_exchange_eV": 9.3, "band_gap_with_spin_orbit_eV": 1.35, "least_direct_gap_with_spin_orbit_eV": 1.35}, "structure": {"cell": {"a": 5.68, "c": 11.516}, "sites": [["Cu", "2a", 0, 0, 0], ["Cd", "4d", 0, 0.5, 0.25], ["In", "2b", 0, 0, 0.5], ["S", "8i", 0.2372, 0.2372, 0.1152]], "relaxed_in": "r²SCAN", "starting_structure": "a calculated one, made by putting other elements into a structure from the Materials Project or the Crystallography Open Database and relaxing it with the learned potential PET-OMat"}, "ground_state": {"method": "r²SCAN", "program": "dft", "energy_above_hull_meV_per_atom": 11, "band_gap_eV": 0.6, "magnetic_order": "none"}, "notes_on_the_results": {"notes": ["On 256 k-points, with the screening and the empty bands cut off at 100 eV, G₀W₀'s gap is an unconverged 0.88 eV between the final edge states. Extrapolating the mesh, from 75 and 256 points, changes that by +0.03 eV. The DFT code's own correction for the incomplete basis, taken from two further runs on 75 k-points, one without it and one with it and with the program's own choice of bands and screening cutoff, changes it by +0.46 eV. The numerical error is about ±0.25 eV, mostly from the basis. The basis's share of that error isn't measured for this crystal, but is taken as 40% of the correction, and at least 0.25 eV.", "The compact d levels of Cu converge very slowly with the basis in GW, so where they form a band edge, the gap rests on the DFT code's correction for that basis, and may be off by a few tenths of an eV.", "Spin–orbit coupling changes r²SCAN's gap by under 0.02 eV.", "As is usual, this G₀W₀ takes only the self-energy's diagonal, and linearises the quasiparticle equation. The weights Z are from the runs without the basis correction.", "The DFT code gives the quasiparticle levels and their correction for the basis, and our own scripts extrapolate them in k-points and interpolate them onto a denser mesh of k-points."]}, "run_times": {"this_property": ["G₀W₀@r²SCAN quasiparticle energies with their ground state (8 atoms, 32 k-points, 470 bands, 100 eV screening cutoff): 48 s on 4 vCPUs (AMD EPYC).", "G₀W₀@r²SCAN quasiparticle energies with their ground state (8 atoms, 75 k-points, 470 bands, 100 eV screening cutoff): 27 s on 16 vCPUs (AMD EPYC).", "G₀W₀@r²SCAN quasiparticle energies with their ground state (8 atoms, 256 k-points, 470 bands, 100 eV screening cutoff): 2.5 min on 60 vCPUs (Intel Xeon).", "r²SCAN single point with band energies, 2 runs (8 atoms, 147 k-points): 12 s (bands at 11 k-points) and 20 s (bands at 24 k-points) on 4 vCPUs (AMD EPYC).", "G₀W₀@r²SCAN quasiparticle energies without the basis correction, with their ground state (8 atoms, 75 k-points, 470 bands, 100 eV screening cutoff): 47 s on 4 vCPUs (Intel Xeon).", "G₀W₀@r²SCAN quasiparticle energies with the basis correction, with their ground state (8 atoms, 75 k-points, 290 bands, 100 eV screening cutoff): 49 s on 4 vCPUs (Intel Xeon).", "r²SCAN+SOC single point with band energies (8 atoms, 75 k-points, with a search for the band edges over many further k-points): 17 s on 16 vCPUs (AMD EPYC).", "Together these used 2.9 vCPU-hours."]}}